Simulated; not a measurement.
{"formula": "Hf5Fe4Pt", "space_group": "P4/mmm", "property": "orbital make-up of the electronic states", "method": {"name": "r²SCAN, with Löwdin's projections of the states", "program": "our DFT code", "known_error": "In our tests on 61 crystals, our DFT code and VASP agreed within 0.05 eV on a centre and 1 point on a share nine times in ten, but another choice of orbitals often changes a share by 10 to 60% of itself, and typically moves a centre by 0.1 eV, or by 0.3 for an early metal's d and 0.7 for a metal's p."}, "notes": ["Our DFT code projects the states on free atoms' orbitals, made orthogonal by Löwdin's method, and our own script averages over energy, so counts and shares are approximate.", "A shell's centre is the mean energy of the middle 80% of its filled states, over all its element's atoms, and its marks are the means around their 10% and 90% points. Its count includes its share of the bonds, so a formally empty shell has one too.", "Energies are from the Fermi level, and states are counted down to −12 eV, or −17 for Hf 5d. A shell may have gaps between its marks, so its centre is a mean and needn't be a level. Weight in a distant band can pull a mark far out, and the centre too.", "Densities of states are of both spins, and are converged to about 5%, except beside narrow peaks and in dips. Those at the Fermi level are averaged over about 0.1 eV, so beside a steep edge they take in its tail.", "The rest of the states lies in shells that aren't named, such as most elements' outer s, or in no orbital, as between the atoms. Most metals' empty p shells aren't projected on, so their neighbours' counts and shares take in part of that weight.", "These states are calculated without spin–orbit coupling, which would split Hf 5d and Pt 5d.", "The remaining notes are on the crystal's structure and ground state.", "r²SCAN puts the magnetic metals Cr, Fe and Co too low in energy beside many of their compounds, so one that has been made can seem unstable, most of all where that element is among its competing phases.", "r²SCAN can give a metal moments that are too large, or that the real one lacks, and can choose the wrong order."], "caution": "The crystal's structure or ground state is in some doubt; see the notes after the results.", "structure": {"cell": {"a": 3.179, "c": 15.963}, "sites": [["Hf", "1a", 0, 0, 0], ["Hf", "2g", 0, 0, 0.1952], ["Hf", "2g", 0, 0, 0.3909], ["Fe", "2h", 0.5, 0.5, 0.0989], ["Fe", "2h", 0.5, 0.5, 0.2985], ["Pt", "1d", 0.5, 0.5, 0.5]], "relaxed_in": "r²SCAN", "starting_structure": "a calculated one from the Alexandria database"}, "values": {"filled_shells": {"Hf 5d": {"electrons_per_atom": 3.1, "centre_eV": -2.52, "lower_mark_eV": -4.8, "upper_mark_eV": -0.9}, "Fe 3d": {"electrons_per_atom": 6.9, "centre_eV": -1.7, "lower_mark_eV": -3.1, "upper_mark_eV": -0.7}, "Pt 5d": {"electrons_per_atom": 8.9, "centre_eV": -4.46, "lower_mark_eV": -5.8, "upper_mark_eV": -2.3}}, "states_at_the_fermi_level_per_eV_per_atom": 0.44, "mean_states_per_eV_per_atom_in_ranges_from_the_fermi_level": {"−1.5 to 0 eV": 1.25, "−0.3 to 0 eV": 0.39, "0 to 0.3 eV": 0.53, "0 to 1.5 eV": 0.72}, "shares_at_the_fermi_level_percent": {"Hf 5d": 43, "Fe 3d": 31, "Pt 5d": 6, "the rest": 21}, "states_at_the_fermi_level_per_eV_per_atom_of_its_element": {"Hf 5d": 0.38, "Fe 3d": 0.34, "Pt 5d": 0.24}}, "ground_state": {"method": "r²SCAN", "program": "our DFT code", "energy_above_hull_meV_per_atom": 87, "magnetic_order": "antiferromagnetic"}, "notes_on_the_results": {"notes": ["Within 1.5 eV of the Fermi level the density of states, per eV and atom and averaged over about 0.1 eV, is highest (2.24) at −1.35 eV. It stays above half of that from −2.38 to −0.68 eV, which reaches beyond those 1.5 eV. Within 1.5 eV of the Fermi level it is lowest (0.38) at −0.20 eV.", "The remaining notes are on the crystal's structure and ground state.", "In its magnetic order, a distortion strains the crystal by up to 0.9%, which is averaged out in the structure that is given."]}, "run_times": {"this_property": ["Our DFT code, r²SCAN single point with density of states (20 atoms, 198 k-points, 1,100-point k-mesh for the density of states, spin-polarised): 4.1 min on 16 vCPUs (Intel Xeon)."]}}